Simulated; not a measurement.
{"formula": "TiCoPdSn", "space_group": "I-4m2", "property": "optical response and colour of a metal", "method": {"name": "r²SCAN", "program": "dft", "known_error": "In our tests on 21 metals, its reflectance near 633 nm missed the measured one by 4 percentage points in the median, but by 19 to 28 in copper, TiN and AuAl₂, and in an earlier test by 38 in VN."}, "notes": ["The spectrum is that of independent particles, without local fields or spin–orbit coupling. The free electrons' damping isn't calculated, but taken as 0.1 eV. The transitions between bands are smeared by 0.1 eV, and their lifetimes, which would smooth peaks and dips, are left out.", "A reflectance is a flat surface's at normal incidence, and the colour is that of its mirror reflection in daylight. They and ε are means over polarisations. The film is free-standing and has that mean ε, and the sunlight is AM1.5G. The sphere is far smaller than the wavelength, and a value for a range is a mean over photon energy. The dip is the lowest clear local minimum from 390 to 750 nm, and its place is only rough.", "These are the figures of the magnetic order that is given, and can change much with that order. The plasma energy and colour can be far off if the moments are false.", "The lowest plasmon is taken as the first energy at which ε₁ rises through zero with an ε₂ under 2, or under 5 if that zero is sharp. The strongest peak of energy loss can lie far higher. Over 8 eV ε₁ often grazes zero, so the plasmon can be many eV wide, and another zero could have counted. Its energy hasn't been tested against measurement.", "The remaining notes are on the crystal's structure and ground state.", "r²SCAN puts the magnetic metals Cr, Fe and Co too low in energy beside many of their compounds, so one that has been made can seem unstable, most of all where that element is among its competing phases.", "r²SCAN can give a metal moments that are too large, or that the real one lacks, and can choose the wrong order."], "structure": {"cell": {"a": 4.188, "c": 7.027}, "sites": [["Ti", "2a", 0, 0, 0], ["Co", "2c", 0, 0.5, 0.25], ["Pd", "2d", 0, 0.5, 0.75], ["Sn", "2b", 0, 0, 0.5]], "relaxed_in": "r²SCAN", "starting_structure": "a calculated one from the Alexandria database"}, "values": {"unscreened_plasma_energy_of_free_electrons_eV": 2.53, "least_unscreened_plasma_energy_over_polarisations_eV": 2.36, "polarisation_of_plasmon_and_onset": "along c", "lowest_plasmon_eV": 14.53, "interband_onset_eV": null, "reflectance_percent": {"450 nm": 51, "550 nm": 49, "633 nm": 49, "650 nm": 49}, "permittivity_at_633_nm": {"ε1": 8.9, "ε2": 20}, "dip_in_reflectance": {"wavelength_nm": 500, "reflectance_percent": 47}, "interband_ε2": {"0.5 eV": 28, "0.75 eV": 33, "1 eV": 27, "1.25 eV": 32, "1.5 eV": 26, "2 eV": 20, "3 eV": 22, "5 eV": 10}, "colour_CIELAB": {"L*": 75, "a*": 2, "b*": -1, "C*": 2}, "sunlight_absorbed_by_an_opaque_piece_percent": 47, "daylight_through_a_10_nm_film_percent": 22, "width_of_hyperbolic_range_eV": 0.0, "absorption_of_a_small_sphere_in_water_um2_per_um3": {"400 to 700 nm": 10, "700 to 1350 nm": 4.1}, "mean_interband_ε2_from_800_to_2500_nm": 29}, "ground_state": {"method": "r²SCAN", "program": "dft", "energy_above_hull_meV_per_atom": 94, "magnetic_order": "ferromagnetic"}, "notes_on_the_results": {"notes": ["The free electrons' plasma energy is 2.53 eV (2.4 across c and 2.8 along c). The plasmon is given for light polarised along c, where the crystal conducts best. That polarisation's ε₁ first rises through zero at 0.32 eV, but with an ε₂ of 54 that is too damped to count as a plasmon. The lowest zero that is sharp, or has little loss, is the plasmon at 14.53 eV.", "Up to 8 eV, the mean ε₂ of the transitions between bands has local peaks of 33 at 0.7 eV, 33 at 1.2 eV and 22 at 2.9 eV. For light polarised along c, the ε₂ of the transitions between bands is already over 1 at 0.3 eV, the lowest energy that is looked at, so no onset is given. A clear window, in which it stays under 1 just above the plasmon, is looked for only where the plasmon lies under 5 eV.", "At 633 nm, depending on the polarisation, it reflects 49% across c and 51% along c, a contrast of 2 points.", "The absorption of a small sphere of it in water has no strong, clear peak between 0.5 and 5 eV, but rises to 49 μm² per μm³ by 5 eV. The sphere's plasmon needs ε₁ near −3.5 and a small ε₂.", "From 4.33 eV to 5.04 eV, ε₁ is negative for one polarisation and positive for another, and that is the widest of several such stretches. But to count as hyperbolic it has to be larger in size than ε₂ in both, and no such range is 0.05 eV wide. Within that stretch it comes nearest at 4.49 eV, where ε is 0.98 + 9.5i across c and −0.96 + 8.9i along c."]}, "run_times": {"this_property": ["r²SCAN single point with independent-particle optics (4 atoms, 3,456 k-points, 67 bands, k·p interpolation between the k-points, spin-polarised): 3.5 min on 4 vCPUs (Intel Xeon)."]}}